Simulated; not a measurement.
{"formula": "KLaPaS4", "space_group": "Imma", "property": "relaxed structure and formation energy", "method": {"name": "r²SCAN+rVV10", "program": "dft", "known_error": "On compounds of Pa to Cm in our tests, with or without rVV10, it missed over 50 measured formation enthalpies by 0.07 to 0.08 eV per atom and 147 volumes by 2.2% on average. Its competing phases and elements may have used any of our builds. Put on one zero, their energies agreed within 0.13 meV per atom in nine of ten, but about one magnetic run in fifty ended in another state."}, "notes": ["A learned potential took the relaxation's first steps, and DFT finished it. No distortion of lower symmetry was looked for, except any that an order of spins or orbitals brings, so the crystal may be unstable against one.", "The values with spin–orbit coupling rest on a further run, with no atom moved and the spins started along c. All the others leave it out. With Pa to Cm we haven't tested the coupling's effect on the formation energy against measurement, and it can differ much between functionals and between programs.", "The hull is built from a list of measured and predicted phases of these elements, in the same method. Most of those were relaxed by a learned potential and then loosely by DFT, which in a few left the potential's cell as it was.", "In our tests the cohesive energies of Th to Cm missed by up to 1 eV per atom.", "A label such as S1 counts that element's sites, in the structure's order.", "The formation energy is relative to bcc K, double hcp La, tetragonal Pa and orthorhombic S₈.", "Our list of phases has no other structure of this formula, so none was compared.", "Few compounds of Pa have been made, so a missing competing phase is likelier than usual.", "A partly filled 5f shell has several states in r²SCAN, and a calculation can end in one that is up to 0.1 eV per atom above the lowest, with another gap and another ranking of the magnetic orders.", "The moments on protactinium are the spins alone, without the orbital moment, which opposes the spin and is usually as large or larger. The real moments on protactinium, and their order, may be quite different, or they may vanish.", "Protactinium has no stable isotope, so this crystal is radioactive.", "Its two gaps alone don't show whether spin–orbit coupling has inverted the bands.", "With spin–orbit coupling a gap in r²SCAN+rVV10 is usually too narrow, unless the bands are inverted, so it needn't be nearer the real one than the gap without.", "r²SCAN+rVV10 can choose the wrong magnetic order, or give one to a crystal that really has none."], "caution": "Some of these results are doubtful; see the notes after them.", "values": {"formation_energy_eV_per_atom": -2.002, "energy_above_hull_meV_per_atom": 123, "cohesive_energy_eV_per_atom": 5.48, "band_gap_eV": 0.5, "gap_is_direct": true, "least_direct_gap_eV": 0.5, "density_g_per_cm3": 4.02, "volume_Å3_per_atom": 31.67, "magnetic_order": "ferromagnetic", "kind_of_order_is_decided_in_this_method": false, "net_moment_μB_per_formula_unit": 1.0, "formation_energy_with_spin_orbit_eV_per_atom": -2.0, "band_gap_with_spin_orbit_eV": 0.35, "dimensions_of_bonding": 3, "is_polar": false, "nearest_neighbours_Å": {"Pa–S": 2.72, "La–S": 2.89, "K–S": 2.98}, "neighbours": {"K": "4 S (2 at 2.98 and 2 at 3.03 Å) [KS₄ tetrahedron, angles 103 to 115°]", "La": "6 S (4 at 2.89 and 2 at 2.92 Å) [LaS₆ octahedron, angles 78 to 102°]", "Pa": "6 S (2 at 2.72 and 4 at 2.77 Å) [PaS₆ octahedron, angles 81 to 99°]", "S1": "2 Pa at 2.77 Å, 1 La at 2.92 Å and 1 K at 3.03 Å", "S2": "1 Pa at 2.72 Å, 2 La at 2.89 Å and 1 K at 2.98 Å"}, "lowest_mixture_of_other_formulas": [{"formula": "La2PaS5", "space_group": "Pnma", "share_of_atoms": 0.571, "formation_energy_eV_per_atom": -2.365, "structure_is_by_analogy": true}, {"formula": "K2PaS3", "space_group": "C2/m", "share_of_atoms": 0.429, "formation_energy_eV_per_atom": -1.804, "structure_is_from": "Alexandria"}], "energy_above_that_mixture_meV_per_atom": 123}, "structure": {"cell": {"a": 8.403, "b": 8.687, "c": 12.149}, "sites": [["K", "4e", 0, 0.25, 0.6268], ["La", "4a", 0, 0, 0], ["Pa", "4c", 0.25, 0.25, 0.25], ["S", "8h", 0, 0.0429, 0.2386], ["S", "8i", 0.223, 0.25, 0.0266]], "relaxed_in": "r²SCAN+rVV10", "before_relaxation": {"source": "a calculated one from the Alexandria database", "space_group": "Imma", "cell": {"a": 8.317, "b": 8.724, "c": 12.321}, "sites": [["K", "4e", 0, 0.25, 0.6289], ["La", "4a", 0, 0, 0], ["Pa", "4c", 0.25, 0.25, 0.25], ["S", "8h", 0, 0.0432, 0.2351], ["S", "8i", 0.2249, 0.25, 0.0304]]}}, "notes_on_the_results": {"notes": ["Through its 6 S, La shares edges with 2 La and 4 Pa. Through its 6 S, Pa shares edges with 4 La and 2 Pa. That count leaves out K.", "The magnetic order is undecided, since the lowest states are too close to rank with confidence.", "The gap depends on the order: in r²SCAN+rVV10 and on the same k-points, another state, with opposed spins and no net moment, has a gap that is 0.08 eV wider.", "The band gap is direct, at Γ. Both edges of the gap belong to the majority spin. r²SCAN puts the filled 5f levels of protactinium too high and the empty ones too low, so the real gap may be much wider than r²SCAN's."]}, "run_times": {"relaxation_and_ground_state": ["The learned potential PET-MAD, first guess at the structure, which DFT may not use (14 atoms): 10 s on 4 vCPUs (Intel Xeon).", "r²SCAN+rVV10 single point, 6 runs (14 atoms): from 9 s (3×3×3 k-mesh, light settings) to 29 s (3×3×3 k-mesh, spin-polarised) on 4 vCPUs (Intel Xeon), summing to 2.0 min.", "r²SCAN+rVV10 single point, 9 runs (spin-polarised): from 15 s (28 atoms, 16 k-points, light settings) to 66 s (28 atoms, 64 k-points) on 16 vCPUs (Intel Xeon), summing to 4.9 min.", "r²SCAN+rVV10 relaxation (14 atoms, 48 k-points, spin-polarised, 6 steps): 61 s on 16 vCPUs (Intel Xeon).", "r²SCAN+rVV10 single point with band energies, 3 runs (14 atoms, spin-polarised): from 17 s (3×3×3 k-mesh, bands at 12 k-points) to 44 s (128 k-points, bands at 70 k-points) on 16 vCPUs (Intel Xeon), summing to 93 s.", "r²SCAN+rVV10+SOC single point with band energies, 2 runs (14 atoms, 3×3×3 k-mesh): 45 s (with a search for the band edges over many further k-points) and 2.1 min (bands at 12 k-points) on 16 vCPUs (Intel Xeon).", "Together these used 2.9 vCPU-hours."]}}